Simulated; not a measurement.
{"formula": "Zn3GaAlSe6", "space_group": "R3", "property": "point defect", "of": {"defect": "Mg on Ga's site"}, "method": {"name": "r²SCAN supercell at one k-point, searched from several starting structures in PBEsol, corrected for its size, and set against HSE06's band edges", "program": "VASP 6.6.1, with our DFT code for the band edges and the permittivity, and pydefect 0.10.1 for the correction", "known_error": "Twenty-four acceptors' levels were 0.26 eV from measured ones on average, and mostly too deep, and localised holes were up to 0.8 eV too deep; formation energies were 0.5 eV off for Schottky and Frenkel pairs, nearly all in halides, and a like calculation of neutral oxygen vacancies was 0.8 eV off."}, "notes": ["Charges from +1 to −1 were calculated, in a supercell of 55 atoms whose images lie 10.2 Å apart. There, at one mean-value k-point, away from Γ, VASP relaxed ten defect structures with PBEsol, and then, with r²SCAN, the best at each charge that the defect held. A relaxation stops, often at its first step in the second functional, once it is predicted to gain under 4 meV more in the first or 8 meV in the second, and that gain is counted. One that runs out of steps may have up to 50 meV left. The size correction (after Kumagai and Oba) uses a static permittivity of 9.0 to 9.7 by axis.", "The remaining notes are on the crystal's structure and ground state.", "The gap in r²SCAN is typically 20 to 30% too narrow, by our tests."], "caution": "Some of these results are doubtful; see the notes after them.", "values": {"host_band_gap_eV": 2.58, "stable_charges": [0, -1], "further_charges_may_be_stable": true, "transition_levels": [{"charges": "0/-1", "above_valence_band_eV": 0.56, "below_conduction_band_eV": 2.02, "kind": "hole localised at the defect"}], "formation_energy_with_fermi_level_at_valence_band_top_eV": {"0": 0.75, "-1": 1.31}, "formation_energy_with_fermi_level_in_mid_gap_eV": 0.02, "growth_for_these_energies": {"favours_the_defect": "most", "chemical_potentials_from_elements_at_0_K_eV": {"Mg": -2.91, "Ga": -1.8}, "in_equilibrium_with": ["the phases into which the crystal would decompose, in its place", "solid ZnSe from the Materials Project", "solid ZnGa₂Se₄ from the Materials Project", "solid MgSe from the Materials Project", "solid MgSe₂ from the Materials Project"]}, "unpaired_electrons": {"0": 1, "-1": 0}, "capture_of_a_carrier": {"charge_before": 0, "captures": "electron", "zero_phonon_line_eV": 2.02, "relaxation_energy_eV": 0.44, "mean_phonon_energy_meV": 21, "huang_rhys_factor": 21.0, "classical_barrier_to_nonradiative_capture_eV": 1.42, "emission_peak_if_radiative_eV": 1.58, "emission_width_at_300_K_eV": 0.37}}, "structure": {"cell": {"a": 6.867, "c": 19.354}, "sites": [["Zn", "9b", 0.0057, 0.3154, 0], ["Ga", "3a", 0, 0, 0.1647], ["Al", "3a", 0, 0, 0.5006], ["Se", "3a", 0, 0, 0.2907], ["Se", "3a", 0, 0, 0.6261], ["Se", "3a", 0, 0, 0.9478], ["Se", "9b", 0.0005, 0.3363, 0.127]], "relaxed_in": "r²SCAN", "starting_structure": "a calculated one, made by putting other elements into a structure from the Materials Project or the Crystallography Open Database and relaxing it with the learned potential PET-OMat"}, "ground_state": {"method": "r²SCAN", "program": "our DFT code", "energy_above_hull_meV_per_atom": 22, "magnetic_order": "none"}, "notes_on_the_results": {"notes": ["Aligned by the mean electrostatic potential, HSE06's valence-band top lies 0.32 eV below r²SCAN's, and its conduction-band bottom 0.18 eV above r²SCAN's, whose gap is 2.09 eV with the supercell's settings. Unless it is said below, a deep level stays put while those edges move, so its depth changes by that edge's shift.", "At the level (0/−1) the hole is localised on a single Se (one with 3 Zn neighbours). Its energy is taken from the orbital that it empties, in the distorted cell with that orbital filled, since r²SCAN would spread it out, and moves with the valence-band top from r²SCAN to HSE06. It isn't known whether the defect can turn positive, since no starting structure put a second hole into the first one's distortion.", "At a charge of −1, it has 4 Se at 2.55 Å, where Ga had 4 Se at 2.42 Å. At a charge of 0 the defect has the localised hole. 57% of its orbital is on one Se, with 24% in all on three more Se nearby. The first Se's 3 bonds to Zn, of 2.39 Å, lengthen by 0.05 Å. The Se moves 0.36 Å relative to those neighbours.", "These energies put the crystal 22 meV per atom above its competing phases of other formulas, which is within the functional's error, so it is taken as level with them, which narrows the chemical potentials' range or fixes them.", "At a charge of 0 the defect can capture an electron from the conduction-band bottom, which frees 2.02 eV. The atoms then move, by 4.3 amu^½ Å in mass-weighted distance, and give 0.44 eV to phonons, so the emission peaks at 1.58 eV. Of that relaxation, 0.11 eV is the correction for the cell's size, mostly for the ions' polarisation beyond it. The motion and its forces are only those within the cell. By the forces that set off that motion, the phonons' mean energy is 21 meV, and so the Huang–Rhys factor is 21. That makes the band 0.23 eV wide at half its height in the cold, and 0.37 eV at 300 K. The two states' parabolas cross 1.4 eV up, which is the classical barrier to capture without light. Any error in HSE06's gap passes into these energies. Stiff modes rule the phonons' mean energy, so the Huang–Rhys factor is a lower bound. In our tests in GaN, this method's emission peaks were 0.15 to 0.9 eV too low.", "With the Fermi level at the valence-band top, the formation energy is 1.98 eV at a charge of +1. By these runs that charge is never stable, and in a larger cell the defect may not keep it.", "With the Fermi level less than 1.27 eV below the conduction-band bottom its energy is below zero, so it would form until it had pushed the Fermi level back.", "Only the nearest neighbours are listed, so longer bonds may be left out. HSE06 often makes so wide a gap too narrow, by a few tenths of an eV or, in the widest, by over 2 eV, so levels may lie further from one edge or both than is given, and one just inside the true gap may be missed. The edges' error also passes into the formation energies of charged states, and of those with a shallow or localised carrier."]}, "run_times": {"this_property": ["Our DFT code, r²SCAN single point (11 atoms, 50 k-points): 6 s on 4 vCPUs (AMD EPYC).", "Our DFT code, HSE06 single point with band energies (11 atoms, 50 k-points, bands at 2 k-points): 2.1 min on 16 vCPUs (Intel Xeon).", "Our DFT code, r²SCAN single point with band energies (11 atoms, 81 k-points, bands at 4 k-points): 8 s on 4 vCPUs (AMD EPYC).", "Our DFT code, r²SCAN DFPT Γ-point phonons, permittivity and Born charges with their ground state (11 atoms, 4×4×4 k-mesh, further k-points of its own for the field's response): 84 s on 16 vCPUs (AMD EPYC).", "pydefect, finite-size charge corrections, 12 runs: 2 to 4 s each on 4 vCPUs, summing to 30 s.", "Its runs, timed or not, include those on the perfect crystal, and any on an element, but not those behind its hull of competing phases."]}}